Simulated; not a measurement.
{"formula": "CdSe", "space_group": "F-43m", "property": "orbital make-up of the electronic states", "method": {"name": "r²SCAN+rVV10, with Löwdin's projections of the states", "program": "our DFT code", "known_error": "In our tests on 61 crystals, our DFT code and VASP agreed within 0.05 eV on a centre and 1 point on a share nine times in ten, but another choice of orbitals often changes a share by 10 to 60% of itself, and typically moves a centre by 0.1 eV, or by 0.3 for an early metal's d and 0.7 for a metal's p."}, "notes": ["Our DFT code projects the states on free atoms' orbitals, made orthogonal by Löwdin's method, and our own script averages over energy, so counts and shares are approximate.", "A shell's centre is the mean energy of the middle 80% of its filled states, over all its element's atoms, and its marks are the means around their 10% and 90% points. Its count includes its share of the bonds, so a formally empty shell has one too.", "In our tests against measurement (in arXiv:1505.05245 and arXiv:2007.11150), r²SCAN put the d states of Zn and Cd 1.6 to 3.2 eV too high.", "Energies are from the valence-band top, and states are counted down to −17 eV. A shell may have gaps between its marks, so its centre is a mean and needn't be a level. Weight in a distant band can pull a mark far out, and the centre too.", "The shares of the highest filled and the lowest empty state are means over any states that are degenerate with them. Those within 0.3 eV can differ, since a flatter band nearby can outweigh that state.", "These states are calculated without spin–orbit coupling, which would split Se 4p."], "caution": "Some of these results are doubtful; see the notes after them.", "structure": {"cell": {"a": 6.102}, "sites": [["Cd", "4a", 0, 0, 0], ["Se", "4c", 0.25, 0.25, 0.25]], "relaxed_in": "r²SCAN+rVV10", "starting_structure": "a calculated one from the Materials Project"}, "values": {"filled_shells": {"Cd 4d": {"electrons_per_atom": 10.0, "centre_eV": -7.84, "lower_mark_eV": -8.1, "upper_mark_eV": -7.5}, "Se 4p": {"electrons_per_atom": 5.2, "centre_eV": -2.0, "lower_mark_eV": -4.6, "upper_mark_eV": -0.7}}, "shares_within_0.3_eV_of_the_valence_band_top_percent": {"Se 4p": 92, "Cd 4d": 6, "the rest": 2}, "shares_within_0.3_eV_of_the_conduction_band_bottom_percent": {"Se 4p": 10, "the rest": 89}, "shares_of_the_highest_filled_state_percent": {"Se 4p": 93, "Cd 4d": 6, "the rest": 1}, "shares_of_the_lowest_empty_state_percent": {"the rest": 100}}, "ground_state": {"method": "r²SCAN+rVV10", "program": "our DFT code", "energy_above_hull_meV_per_atom": 0, "magnetic_order": "none"}, "notes_on_the_results": {"notes": ["At the conduction-band bottom the band is so light that few k-points lie near it, so the shares within 0.3 eV of it may be off by 10 points.", "The rest of the states lies in shells that aren't named, such as most elements' outer s, or in no orbital, as between the atoms. At the conduction-band bottom it is so large that the named shells are a poor description. Most metals' empty p shells aren't projected on, so their neighbours' counts and shares take in part of that weight.", "The remaining notes are on the crystal's structure and ground state.", "At its size, the gap in r²SCAN+rVV10 is typically 20 to 40% too narrow, by our tests, and can be under half the real one."]}, "run_times": {"this_property": ["Our DFT code, r²SCAN+rVV10 single point with density of states (2 atoms, 7×7×7 k-mesh, 16×16×16 k-mesh for the density of states): 7 s on 4 vCPUs (AMD EPYC)."]}}